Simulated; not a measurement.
{"material": "amorphous SiO₂/largely crystalline HfO₂ with an oxide layer of 50% Ca and 50% La, at 3.6×10¹⁴ cations/cm²", "family": "thinner and thicker dipole layers between amorphous silica and largely crystalline hafnia", "design": {"dopant": "Ca", "codopant": "La", "share": 50, "cations": 4}, "added_cations_1e14_per_cm2": {"Ca": 1.81, "La": 1.81}, "method": "Learned potentials made this structure. NEP89 quenched the two films, and PET-MAD relaxed them, and then, with every mass set to 25 u, melted the middle of the stack at 5000 K, held it at 3200 K for 4.5 ps, cooled it to 1400 K in 9 ps and then to 100 K, and relaxed it. r²SCAN at 500 eV (PAW, Γ point, dipole correction) then relaxed it for up to 12 steps, towards 0.12 eV/Å. Atoms tagged 0 stayed where the potentials put them, and those tagged 2 moved as one body. The undoped stacks' and crystalline oxides' values were calculated beforehand in the DFT code, with the same PAW files. A threshold shift is the vacuum step of a blank, which is the same stack with a layer of HfO₂, less this stack's. The blank's layer has as many cations as this one. What HSE06 adds to the blank is taken from a blank with eight. No cell was tested for whether bonds still join the silica to the hafnia.", "check_against_measurements": "At this dose the method failed its check. With La, Al and Y, mean shifts from the blank were 0.165 V off, where predicting no shift gives 0.166, though the three came out in the measured order. From the stack with no layer, which wasn't the check's zero, they were 0.05 V off. The measured values were interpolated or scaled from other doses, and the other elements and quantities are unchecked at this one. No measured shift was compared for Ca. Measured with La alone, in other stacks: −55 mV for each 10¹⁴/cm² (Suarez-Segovia et al., IEEE Electron Device Letters), and −0.35 V from a cap of unknown dose (Sato et al., VLSI Symposium 2008).", "limits": "There is no silicon channel, gate metal or fixed charge, and the layer was put at the interface by hand. The potentials have no explicit long-range electrostatics. PET-MAD's energies favour large dipoles more than r²SCAN's do, so it probably exaggerates differences between layers. The slab's free faces can set its gap. The melt's height is fixed by an assumed volume for each oxide, which the added thickness mostly repeats.", "note": "This is one small glass. Its step scatters from glass to glass by 0.6 to 1.2 V, depending on the layer, so only the mean of many is a prediction. A state's shares are as the DFT code divides it among the atoms, and another division would give other shares.", "zero_of_the_shifts": "The blank only adds HfO₂ to HfO₂, which should shift nothing, yet its vacuum step lies 0.21 ± 0.05 V from that of the stack with no layer, for an unknown cause. So the zero of these shifts is unsure by about that much, and those from the blank were mostly more negative than the measured ones.", "threshold_shift_of_all_cells_V": {"mean": -0.35, "standard_error": 0.078, "cells": 127, "mean_from_the_stack_with_no_layer": -0.136}, "r2SCAN": {"vacuum_step_hafnia_less_silica_eV": -2.13, "slab_gap_eV": 3.269, "highest_filled_state_shares": {"Si": 0.04, "O": 0.95, "Hf": 0.0, "Ca": 0.01, "La": 0.0}, "lowest_empty_state_shares": {"Si": 0.0, "O": 0.39, "Hf": 0.61, "Ca": 0.0, "La": 0.0}, "threshold_shift_V": 0.792, "largest_force_left_eV_per_angstrom": 0.11, "dopants": {"Ca": {"effective_coordination_number": 4.09, "oxygen_bond_angstrom": 2.32, "share_of_its_oxygens_on_Si": 0.89, "share_of_its_oxygens_on_Hf": 0.22}, "La": {"effective_coordination_number": 5.69, "oxygen_bond_angstrom": 2.452, "share_of_its_oxygens_on_Si": 0.5, "share_of_its_oxygens_on_Hf": 0.83}}, "Si_O_Si_bridges": 43, "oxygens_on_one_Si": 11, "O_O_bonds": 0}, "structure_from_the_learned_potentials": {"cell_angstrom": [10.5, 10.5, 28.0], "elements": "Si O O O O Si Si O O O Si O Si O O Si Si O Si Si O O O O O O O Si O O Si O O O O O O O Si O Si Si O O Si O Si O O O O Si O O O O Si O O O Si O O Si O O Si O O Si Si Si O O O O Hf O O Hf Hf O O O O O Hf O O O O O Hf O O O Hf O O O O O O Hf O O Hf Hf Hf O O O O O Hf O O Hf Hf Hf O O Hf O O Hf O O O O Hf Hf O O Hf O Hf O Hf Hf O Hf Hf O Ca O La Ca O O O La O", "tags": "111110100100100011010101010011010011110010011010100100100001111001011011112111211211121112121122212211112122121221111112222221212122112222122222111111111", "positions_angstrom": [[6.781, 3.764, 12.234], [6.738, 7.166, 11.398], [2.577, 9.507, 13.42], [9.629, 1.427, 10.552], [7.679, 5.073, 12.617], [1.683, 9.349, 6.072], [9.857, 5.792, 9.757], [3.358, 4.165, 8.667], [4.925, 0.256, 5.829], [5.1, 8.959, 12.652], [9.61, 0.079, 6.256], [5.833, 0.377, 8.296], [4.589, 2.273, 11.493], [0.012, 7.313, 8.948], [5.95, 8.423, 5.5], [5.747, 9.278, 8.566], [8.77, 2.735, 9.999], [1.742, 5.166, 12.547], [7.364, 8.308, 6.344], [7.03, 0.55, 12.606], [2.105, 6.207, 7.915], [0.193, 5.869, 15.191], [8.967, 1.576, 6.078], [5.856, 1.184, 11.642], [4.511, 8.769, 7.621], [5.424, 8.945, 10.072], [7.072, 8.589, 7.927], [4.584, 9.181, 6.026], [9.482, 4.158, 9.929], [3.888, 2.077, 12.958], [1.116, 0.447, 8.377], [0.125, 10.082, 12.294], [8.209, 4.13, 6.768], [3.106, 8.949, 5.348], [8.113, 7.494, 13.647], [3.453, 7.032, 13.068], [6.48, 0.314, 14.139], [7.38, 9.672, 11.742], [8.014, 2.541, 7.0], [8.266, 6.064, 8.668], [8.002, 6.645, 12.285], [0.682, 6.831, 7.543], [0.907, 7.991, 6.465], [1.366, 7.783, 11.788], [6.134, 8.644, 11.469], [1.533, 2.036, 8.362], [9.988, 1.121, 12.119], [8.243, 2.182, 8.572], [1.049, 5.309, 9.88], [2.145, 10.183, 7.384], [6.48, 2.259, 6.592], [1.127, 8.935, 12.896], [10.131, 0.107, 7.813], [10.202, 5.732, 6.887], [5.314, 3.772, 11.509], [7.892, 6.78, 6.175], [8.597, 5.654, 7.119], [3.987, 2.076, 7.402], [8.492, 9.428, 5.936], [9.318, 6.544, 11.226], [2.417, 6.438, 11.93], [3.312, 6.27, 10.516], [7.684, 2.954, 11.164], [5.31, 1.259, 7.033], [0.48, 10.253, 5.378], [3.696, 2.094, 10.121], [3.064, 2.584, 8.6], [1.197, 10.271, 9.796], [4.414, 8.447, 15.127], [2.675, 5.5, 9.235], [3.891, 8.479, 13.592], [0.304, 7.405, 15.506], [0.377, 8.404, 14.238], [6.586, 3.038, 13.665], [2.002, 9.317, 20.838], [9.52, 7.946, 16.44], [5.3, 2.003, 14.815], [1.494, 7.958, 16.554], [9.0, 9.317, 20.836], [3.826, 9.568, 16.703], [1.971, 6.758, 18.453], [3.752, 8.99, 22.65], [8.791, 5.362, 16.976], [5.504, 5.109, 17.188], [7.274, 0.11, 19.06], [1.998, 1.344, 20.636], [0.201, 4.348, 16.733], [2.083, 5.425, 16.972], [3.661, 5.473, 19.016], [5.501, 4.065, 20.836], [7.158, 2.626, 18.933], [9.002, 4.069, 20.84], [5.481, 6.667, 18.501], [5.683, 10.135, 17.041], [3.751, 1.298, 22.59], [0.25, 6.55, 22.601], [3.753, 10.43, 21.12], [0.385, 3.303, 15.134], [7.251, 6.549, 22.596], [2.002, 4.068, 20.835], [0.17, 8.067, 18.819], [3.814, 0.091, 18.895], [4.008, 2.56, 18.458], [5.645, 1.208, 18.421], [0.254, 3.739, 22.649], [7.125, 7.672, 17.818], [5.501, 7.844, 22.226], [0.25, 10.432, 21.121], [7.326, 3.977, 17.498], [7.25, 3.739, 22.651], [0.234, 5.501, 18.842], [0.25, 8.992, 22.649], [8.999, 1.345, 20.639], [8.549, 1.092, 12.882], [3.607, 4.118, 17.238], [3.861, 0.692, 15.469], [1.666, 3.004, 17.549], [8.824, 1.33, 18.539], [8.936, 6.753, 18.419], [9.0, 7.845, 22.227], [9.002, 6.596, 20.642], [3.752, 6.548, 22.598], [5.5, 2.593, 22.226], [5.499, 1.344, 20.64], [0.251, 1.298, 22.593], [2.229, 1.413, 18.557], [7.249, 8.99, 22.651], [0.247, 0.47, 18.967], [5.499, 6.592, 20.643], [7.297, 5.422, 19.047], [9.001, 2.593, 22.225], [2.0, 7.846, 22.23], [6.207, 2.387, 16.621], [3.848, 7.842, 18.022], [0.251, 5.184, 21.127], [5.502, 9.315, 20.834], [3.752, 5.182, 21.125], [7.252, 1.297, 22.597], [0.201, 9.49, 17.44], [7.252, 5.18, 21.124], [2.0, 6.596, 20.645], [2.001, 2.593, 22.222], [7.252, 10.431, 21.123], [3.751, 3.739, 22.65], [9.944, 9.132, 10.104], [3.841, 3.368, 15.436], [2.047, 1.931, 14.429], [10.367, 4.468, 13.217], [0.468, 2.203, 12.713], [1.912, 0.039, 17.047], [9.03, 10.49, 16.981], [7.379, 8.955, 15.599], [9.218, 2.96, 17.448]]}, "structure_after_r2SCAN": {"cell_angstrom": [10.5, 10.5, 28.0], "elements": "Si O O O O Si Si O O O Si O Si O O Si Si O Si Si O O O O O O O Si O O Si O O O O O O O Si O Si Si O O Si O Si O O O O Si O O O O Si O O O Si O O Si O O Si O O Si Si Si O O O O Hf O O Hf Hf O O O O O Hf O O O O O Hf O O O Hf O O O O O O Hf O O Hf Hf Hf O O O O O Hf O O Hf Hf Hf O O Hf O O Hf O O O O Hf Hf O O Hf O Hf O Hf Hf O Hf Hf O Ca O La Ca O O O La O", "tags": "111110100100100011010101010011010011110010011010100100100001111001011011112111211211121112121122212211112122121221111112222221212122112222122222111111111", "positions_angstrom": [[6.848, 3.73, 12.19], [6.812, 7.088, 11.22], [2.656, 9.315, 13.26], [9.635, 1.32, 10.4], [7.612, 5.085, 12.636], [1.683, 9.349, 6.072], [9.888, 5.776, 9.715], [3.358, 4.165, 8.667], [4.925, 0.256, 5.829], [5.225, 8.834, 12.591], [9.61, 0.079, 6.256], [5.833, 0.377, 8.296], [4.733, 2.187, 11.337], [0.012, 7.313, 8.948], [5.95, 8.423, 5.5], [5.747, 9.278, 8.566], [8.854, 2.71, 9.95], [2.016, 4.88, 12.487], [7.364, 8.308, 6.344], [7.168, 0.469, 12.405], [2.105, 6.207, 7.915], [0.172, 5.783, 14.828], [8.967, 1.576, 6.078], [6.044, 1.147, 11.414], [4.511, 8.769, 7.621], [5.383, 8.905, 10.047], [7.072, 8.589, 7.927], [4.584, 9.181, 6.026], [9.596, 4.109, 9.783], [4.049, 1.91, 12.784], [1.116, 0.447, 8.377], [0.206, 9.934, 12.107], [8.209, 4.13, 6.768], [3.106, 8.949, 5.348], [8.114, 7.523, 13.492], [3.62, 6.845, 13.016], [6.553, 0.232, 13.905], [7.475, 9.584, 11.531], [8.014, 2.541, 7.0], [8.266, 6.064, 8.668], [8.017, 6.592, 12.196], [0.682, 6.831, 7.543], [0.907, 7.991, 6.465], [1.433, 7.496, 11.819], [6.205, 8.556, 11.362], [1.533, 2.036, 8.362], [10.11, 0.978, 11.929], [8.243, 2.182, 8.572], [1.087, 5.335, 9.924], [2.145, 10.183, 7.384], [6.48, 2.259, 6.592], [1.186, 8.787, 12.739], [10.131, 0.107, 7.813], [10.202, 5.732, 6.887], [5.436, 3.688, 11.371], [7.892, 6.78, 6.175], [8.597, 5.654, 7.119], [3.987, 2.076, 7.402], [8.492, 9.428, 5.936], [9.365, 6.383, 11.223], [2.566, 6.235, 11.917], [3.416, 6.204, 10.481], [7.91, 2.994, 11.218], [5.31, 1.259, 7.033], [0.48, 10.253, 5.378], [3.747, 2.033, 10.048], [3.064, 2.584, 8.6], [1.16, 10.214, 9.763], [4.512, 8.318, 15.003], [2.675, 5.5, 9.235], [3.984, 8.327, 13.475], [0.269, 7.293, 15.24], [0.351, 8.416, 14.088], [6.653, 2.957, 13.58], [2.0, 9.228, 20.496], [9.502, 7.79, 16.211], [5.316, 1.842, 14.578], [1.472, 7.788, 16.296], [8.998, 9.228, 20.495], [3.838, 9.496, 16.491], [1.965, 6.639, 18.118], [3.75, 8.902, 22.309], [8.782, 5.255, 16.641], [5.503, 5.013, 16.859], [7.278, 0.031, 18.731], [1.996, 1.255, 20.295], [0.172, 4.229, 16.352], [2.065, 5.288, 16.646], [3.659, 5.359, 18.685], [5.499, 3.976, 20.495], [7.182, 2.553, 18.64], [9.0, 3.98, 20.498], [5.474, 6.56, 18.17], [5.689, 10.087, 16.78], [3.749, 1.209, 22.249], [0.248, 6.461, 22.26], [3.751, 10.341, 20.778], [0.277, 3.21, 14.752], [7.25, 6.46, 22.254], [2.0, 3.98, 20.494], [0.174, 7.982, 18.552], [3.798, 0.007, 18.571], [3.97, 2.47, 18.142], [5.646, 1.159, 18.121], [0.252, 3.65, 22.308], [7.106, 7.577, 17.534], [5.499, 7.756, 21.885], [0.248, 10.343, 20.78], [7.329, 3.88, 17.179], [7.248, 3.65, 22.31], [0.218, 5.398, 18.511], [0.248, 8.904, 22.308], [8.997, 1.256, 20.298], [8.691, 0.948, 12.74], [3.615, 4.026, 16.91], [3.84, 0.579, 15.224], [1.662, 2.841, 17.089], [8.825, 1.229, 18.195], [8.937, 6.643, 18.09], [8.998, 7.756, 21.886], [9.0, 6.507, 20.301], [3.751, 6.46, 22.257], [5.499, 2.504, 21.884], [5.497, 1.255, 20.299], [0.249, 1.21, 22.251], [2.207, 1.32, 18.209], [7.247, 8.901, 22.309], [0.239, 0.38, 18.64], [5.497, 6.503, 20.301], [7.293, 5.323, 18.714], [8.999, 2.505, 21.884], [1.998, 7.757, 21.889], [6.193, 2.288, 16.381], [3.831, 7.741, 17.762], [0.25, 5.095, 20.786], [5.5, 9.226, 20.493], [3.75, 5.094, 20.784], [7.25, 1.209, 22.256], [0.195, 9.367, 17.145], [7.25, 5.092, 20.783], [1.998, 6.507, 20.304], [1.999, 2.505, 21.881], [7.25, 10.343, 20.782], [3.749, 3.651, 22.309], [9.752, 9.232, 9.856], [3.877, 3.265, 15.133], [2.089, 1.926, 14.18], [10.473, 4.379, 12.782], [0.616, 2.091, 12.394], [1.899, -0.105, 16.756], [9.04, 10.38, 16.657], [7.354, 8.872, 15.362], [9.208, 2.852, 17.108]]}, "run_times": ["melt and quench of 2 cells with the learned potential PET-MAD, 64 runs (153 atoms): 2,078 to 5,791 s each on 4 vCPUs (AMD EPYC, Intel Xeon).", "r²SCAN relaxation, 127 runs (153 atoms): 92 to 796 s each on 16 vCPUs (AMD EPYC, Intel Xeon).", "HSE06 single point, 4 runs (153 atoms): 467 to 1,190 s each on 16 vCPUs (AMD EPYC, Intel Xeon)."]}